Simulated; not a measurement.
{"formula": "Sc10RuPd3", "space_group": "P6_3/mmc", "property": "relaxed structure and formation energy", "method": {"name": "r²SCAN", "program": "dft", "known_error": "On alloys and other crystals with few anions or none in our tests, it missed measured formation enthalpies by 0.05 eV per atom and volumes by 1.5% on average. Its competing phases and elements may have used any of our builds. Put on one zero, their energies agreed within 0.13 meV per atom in nine of ten, but about one magnetic run in fifty ended in another state."}, "notes": ["A learned potential took the relaxation's first steps, and DFT finished it. No distortion of lower symmetry was looked for, except any that an order of spins or orbitals brings, so the crystal may be unstable against one.", "The hull is built from a list of measured and predicted phases of these elements, in the same method. Most of those were relaxed by a learned potential and then loosely by DFT, which in a few left the potential's cell as it was.", "In our tests the cohesive energies of 22 transition metals missed by 0.4 eV per atom on average, and a compound carries its elements' errors in proportion.", "The states at the Fermi level are averaged over about 0.1 eV.", "A label such as Sc1 counts that element's sites, in the structure's order.", "The formation energy is relative to hcp Sc (ferromagnetic in r²SCAN, unlike the real metal; the moments lower that metal by about 40 meV per Sc atom), hcp Ru and fcc Pd (ferromagnetic in r²SCAN, unlike the real metal; the moments lower that metal by about 10 meV per Pd atom).", "Our list of phases has no other structure of this formula, so none was compared."], "caution": "Some of these results are doubtful; see the notes after them.", "structure": {"cell": {"a": 8.682, "c": 8.822}, "sites": [["Sc", "2a", 0, 0, 0], ["Sc", "6h", 0.5414, 0.0828, 0.25], ["Sc", "12k", 0.2061, 0.4122, 0.0563], ["Ru", "2c", "1/3", "2/3", 0.25], ["Pd", "6h", 0.8814, 0.7628, 0.25]], "relaxed_in": "r²SCAN", "before_relaxation": {"source": "a guess, made by putting other elements into another crystal's structure, and relaxing or resizing it with learned potentials", "space_group": "P6_3/mmc", "cell": {"a": 8.758, "c": 8.735}, "sites": [["Sc", "2a", 0, 0, 0], ["Sc", "6h", 0.5423, 0.0846, 0.25], ["Sc", "12k", 0.2059, 0.4118, 0.0587], ["Ru", "2c", "1/3", "2/3", 0.25], ["Pd", "6h", 0.8805, 0.761, 0.25]]}}, "values": {"formation_energy_eV_per_atom": -0.531, "energy_above_hull_meV_per_atom": 5, "cohesive_energy_eV_per_atom": 4.74, "band_gap_eV": 0.0, "states_at_fermi_level_per_eV_per_atom": 1.13, "unenhanced_sommerfeld_coefficient_mJ_per_K2_per_mol_of_atoms": 2.66, "density_g_per_cm3": 5.02, "volume_Å3_per_atom": 20.57, "magnetic_order": "ferromagnetic", "kind_of_order_is_decided_in_this_method": true, "net_moment_μB_per_formula_unit": 0.88, "dimensions_of_bonding": 3, "is_polar": false, "nearest_neighbours_Å": {"Sc–Ru": 2.57, "Sc–Pd": 2.81}, "neighbours": {"Sc1": "6 Pd at 2.84 Å and 6 Sc at 3.14 Å [icosahedron]", "Sc2": "2 Pd at 2.81 Å (169° apart), 1 Ru at 3.13 Å and 10 Sc (4 at 3.22, 2 at 3.26 and 4 at 3.30 Å)", "Sc3": "1 Ru at 2.57 Å, 3 Pd (1 at 3.01 and 2 at 3.19 Å) and 10 Sc at 3.14 to 3.42 Å", "Ru": "9 Sc (6 at 2.57 and 3 at 3.13 Å)", "Pd": "10 Sc at 2.81 to 3.19 Å and 2 Pd at 3.09 Å [icosahedron]"}, "lowest_mixture_of_other_formulas": [{"formula": "Sc2Pd", "space_group": "Fd-3m", "share_of_atoms": 0.643, "formation_energy_eV_per_atom": -0.662, "structure_is_from": "the Materials Project"}, {"formula": "Sc11Ru4", "space_group": "Fm-3m", "share_of_atoms": 0.268, "formation_energy_eV_per_atom": -0.411, "structure_is_from": "the Materials Project"}, {"formula": "Sc", "share_of_atoms": 0.089}], "energy_above_that_mixture_meV_per_atom": 5}, "notes_on_the_results": {"notes": ["The relaxed crystal is itself among the listed phases, one built by analogy with a form of Y₁₀RuCd₃.", "DFT often gives a metal weak moments that the real one lacks, so this one's may not be real."]}, "run_times": {"relaxation_and_ground_state": ["The learned potential PET-MAD, first guess at the structure, which DFT may not use (28 atoms): 7 s on 4 vCPUs (Intel Xeon).", "r²SCAN single point, 2 runs (28 atoms): 26 s (4×4×4 k-mesh, light settings) and 58 s (3×3×3 k-mesh, spin-polarised) on 4 vCPUs (Intel Xeon).", "r²SCAN single point, 13 runs: from 13 s (28 atoms, 4×4×4 k-mesh, spin-polarised, light settings) to 94 s (28 atoms, 6×6×6 k-mesh, spin-polarised) on 16 vCPUs, summing to 8.2 min.", "r²SCAN relaxation (28 atoms, 5×5×5 k-mesh, spin-polarised, 5 steps): 56 s on 16 vCPUs (Intel Xeon).", "r²SCAN single point with band energies (28 atoms, 6×6×6 k-mesh, bands at 58 k-points, spin-polarised): 86 s on 16 vCPUs (Intel Xeon).", "Together these used 2.9 vCPU-hours."]}}